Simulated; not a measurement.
{"formula": "C8H8Br2CoN2S2", "space_group": "C2/c", "property": "electronic permittivity and Born charges", "method": {"name": "HSE06 perturbation theory, with the ions held, on the structure from r²SCAN+rVV10, in its magnetic order", "program": "dft", "known_error": "In our tests of HSE06 on 15 magnetic insulators, beside four in which it gave no value or didn't finish, the electronic permittivity was typically 6% from the measured one, and no crystal's mean error was much over 10%, except in two compounds of Eu, whose values were 20 and 51% too high, but no tested crystal was molecular or hydrogen-bonded or was made of layers or chains."}, "notes": ["The indices and the reflectance, at normal incidence, hold well below the gap and above the vibrations, and the polarisability is by Clausius and Mossotti's relation. A single permittivity is a mean over directions, and the single index and the reflectance follow from the mean electronic permittivity. The principal indices are listed lowest first, and the birefringence is their spread.", "Tensors have x along a and y in the plane of a and b, and a Born tensor is that of the atom at its site's listed position, with a row for each direction of the field. An element's sites are numbered in the structure's order.", "The structure's stability wasn't tested in HSE06.", "The remaining notes are on the crystal's structure and ground state.", "Without a U, the gap in r²SCAN+rVV10 of a compound with moments on an open d shell can be several times too narrow.", "r²SCAN+rVV10 can choose the wrong magnetic order, or give one to a crystal that really has none."], "structure": {"cell": {"a": 10.464, "b": 15.94, "c": 7.299, "beta": 103.33}, "sites": [["N", "8f", 0.2496, 0.1562, 0.1246], ["H", "4e", 0, 0.3346, 0.25], ["H", "4e", 0, 0.645, 0.25], ["H", "8f", 0.1619, 0.1854, 0.0756], ["H", "8f", 0.1983, 0.4115, 0.4121], ["H", "8f", 0.1872, 0.3159, 0.7649], ["Co", "4e", 0, 0.8788, 0.25], ["C", "4e", 0, 0.4025, 0.25], ["C", "4e", 0, 0.577, 0.25], ["C", "8f", 0.1112, 0.4457, 0.3421], ["C", "8f", 0.1131, 0.4665, 0.8398], ["C", "8f", 0.2346, 0.4215, 0.9284], ["S", "8f", 0.1505, 0.0285, 0.9055], ["Br", "8f", 0.081, 0.2102, 0.5401]], "relaxed_in": "r²SCAN+rVV10", "starting_structure": "a measured one from the Crystallography Open Database"}, "values": {"electronic_permittivity": 3.63, "refractive_index": 1.9, "principal_refractive_indices": [1.678, 1.846, 2.157], "birefringence": 0.478, "reflectance_below_the_gap": 0.097, "electronic_polarisability_Å3_per_formula_unit": 33.0, "electronic_permittivity_tensor": [[3.98, 0, 0.88], [0, 3.41, 0], [0.88, 0, 3.49]], "born_charges_e": [{"site": "N", "mean": -1.24, "tensor": [[-0.88, -0.18, -0.43], [0.1, -1.93, -0.35], [-0.29, -0.88, -0.9]]}, {"site": "H1", "mean": 0.16, "tensor": [[0.07, 0, -0.04], [0, 0.13, 0], [-0.01, 0, 0.28]]}, {"site": "H2", "mean": 0.16, "tensor": [[0.18, 0, -0.08], [0, 0.16, 0], [0, 0, 0.14]]}, {"site": "H3", "mean": 0.47, "tensor": [[0.72, -0.14, 0.13], [-0.22, 0.38, -0.22], [0.16, -0.04, 0.31]]}, {"site": "H4", "mean": 0.18, "tensor": [[0.19, 0, -0.01], [-0.02, 0.22, 0.03], [-0.04, 0.04, 0.15]]}, {"site": "H5", "mean": 0.59, "tensor": [[0.4, 0.22, 0.13], [0.37, 0.79, 0.45], [0.14, 0.26, 0.58]]}, {"site": "Co", "mean": 1.63, "tensor": [[1.85, 0, 0.07], [0, 1.34, 0], [0.26, 0, 1.69]]}, {"site": "C1", "mean": -0.21, "tensor": [[-0.49, 0, -0.14], [0, 0.23, 0], [-0.21, 0, -0.38]]}, {"site": "C2", "mean": 0.19, "tensor": [[0.39, 0, 0.55], [0, -0.04, 0], [0.19, 0, 0.21]]}, {"site": "C3", "mean": -0.01, "tensor": [[0.07, 0.18, -0.12], [0.03, 0.03, -0.06], [0, 0.13, -0.11]]}, {"site": "C4", "mean": -0.52, "tensor": [[-0.77, -0.04, -0.56], [0.2, -0.4, 0.12], [-0.38, -0.01, -0.4]]}, {"site": "C5", "mean": 1.66, "tensor": [[1.68, 0.2, 1.43], [-0.35, 1.69, 0.38], [1.22, 1.06, 1.61]]}, {"site": "S", "mean": -1.0, "tensor": [[-1.35, -0.15, -0.85], [-0.17, -0.48, -0.21], [-1.0, -0.21, -1.16]]}, {"site": "Br", "mean": -1.1, "tensor": [[-1.06, -0.27, 0.1], [-0.34, -1.2, 0.12], [0.08, 0.23, -1.03]]}]}, "ground_state": {"method": "r²SCAN+rVV10", "program": "dft", "energy_above_hull_meV_per_atom": 226, "magnetic_order": "antiferromagnetic"}, "run_times": {"this_property": ["HSE06 single point (46 atoms, 12 k-points, spin-polarised): 2.9 min on 16 vCPUs (Intel Xeon).", "HSE06 DFPT permittivity and Born charges with their ground state (46 atoms, 12 k-points, further k-points of its own for the field's response, spin-polarised): 16 min on 32 vCPUs (Intel Xeon).", "Together these used 9.3 vCPU-hours."]}}